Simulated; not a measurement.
{"formula": "Mg2GaPN4", "space_group": "Pmn2_1", "property": "vacancy", "of": {"defect": "Mg vacancy", "charge": 0}, "method": {"name": "r²SCAN supercell, relaxed in a fixed cell", "program": "dft", "known_error": "In 25 pure metals the vacancy's energy was 0.3 eV from the measured one on average and up to 1.1 eV off, and five vacancies other than O's in compounds with a gap were 0.2 to 1.1 eV too low; no alloy or metallic compound was checked, and of magnetic compounds only two oxides, whose O vacancies were 0.3 and 0.9 eV too high."}, "notes": ["It is in a supercell of 128 atoms that repeats every 11.9 Å.", "In the compound the chemical potential of Mg is at most its element's, and wherever it is lower, the vacancy costs less by as much.", "Only the neutral defect was calculated, though in a crystal with a gap a charged one may cost less.", "The remaining notes are on the crystal's structure and ground state.", "The gap in r²SCAN is typically 20 to 30% too narrow, by our tests."], "caution": "Some of these results are doubtful; see the notes after them.", "values": {"formation_energy_with_its_atom_put_in_its_element_eV": 6.34, "the_same_with_no_atom_moved_eV": 6.83, "element_as": "hcp Mg (space group P6_3/mmc)", "change_of_net_moment_muB": 2.0}, "structure": {"cell": {"a": 6.144, "b": 5.633, "c": 5.075}, "sites": [["Mg", "4b", 0.2479, 0.171, 0], ["Ga", "2a", 0, 0.3542, 0.4933], ["P", "2a", 0, 0.6644, 0.9904], ["N", "2a", 0, 0.3924, 0.1112], ["N", "2a", 0, 0.6553, 0.667], ["N", "4b", 0.2226, 0.8126, 0.089]], "relaxed_in": "r²SCAN", "starting_structure": "a calculated one from the Alexandria database"}, "ground_state": {"method": "r²SCAN", "program": "dft", "energy_above_hull_meV_per_atom": 34, "magnetic_order": "none"}, "notes_on_the_results": {"notes": ["Those differ slightly, which adds to the error of any difference between the runs, and can by itself fail a check.", "Relaxing moves the nearest atoms: 4 N by 0.01 to 0.21 Å outwards.", "The crystal's gap in r²SCAN is 3.13 eV, and the vacancy leaves 2.0 empty states in it, about 0.6 eV above the valence band. Its filled levels lie up to about 0.2 eV above the valence band.", "Many real oxides, nitrides and halides trap a hole on one or two anions beside a cation's vacancy, and a functional without exact exchange tends to spread it. So such a vacancy's empty levels may lie much deeper in the gap, and nothing here shows that it is a shallow acceptor.", "A learned potential (PET-OMat) gave DFT its first guess, and found no other low minimum by pushing the atoms around this vacancy. Four further starting structures for DFT had a new bond between two of the vacancy's anions. Those gave no clearly lower form. Also relaxed: the same site from a starting structure with bonded anions, 0.85 eV higher (its largest move is N's 0.76 Å and its shortest new contact is N–N at 1.66 Å)."]}, "run_times": {"this_property": ["The learned potential PET-OMat, relaxations of a supercell with a vacancy (127 atoms, 1 defect position): 3.3 min on 16 vCPUs (AMD EPYC).", "r²SCAN relaxation in a fixed cell, 10 runs (4 k-points): from 36 s (128 atoms, 5 steps) to 2.2 min (127 atoms, spin-polarised, 10 steps) on 16 vCPUs (AMD EPYC), summing to 14 min.", "r²SCAN single point, 17 runs (127 atoms, spin-polarised): from 42 s (4 k-points) to 2.0 min (16 k-points) on 16 vCPUs (AMD EPYC), summing to 17 min.", "r²SCAN single point, 2 runs (16 atoms): 7 s (32 k-points) and 13 s (128 k-points) on 4 vCPUs (AMD EPYC).", "r²SCAN single point, 4 runs (127 atoms, 4 k-points, spin-polarised): 3.1 to 4.1 min each on 16 vCPUs (AMD EPYC), summing to 14 min.", "Together these used 13 vCPU-hours.", "Its runs, timed or not, include those on the perfect crystal, but not any shared ones behind its element's energy."]}}